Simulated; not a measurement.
{"formula": "SrHfO3", "space_group": "R-3c", "property": "Seebeck coefficient against doping and temperature", "of": {"carriers": "holes"}, "method": {"name": "Boltzmann equation at a constant relaxation time, on HSE06's bands with spin–orbit coupling, as our own script fitted them to its levels and r²SCAN's", "program": "The DFT code and BoltzTraP2 26.3.1", "known_error": "In our only tests with gaps over 1 eV in r²SCAN, on three oxides and TiCoSb, whose gaps reach 2.2 eV, it fell short of all 14 measured coefficients, typically by a third."}, "notes": ["BoltzTraP2 interpolated the bands from 179 k-points that symmetry leaves distinct, and misses further points near the edges by about 2 meV.", "Each mass is that of one parabolic band with as many holes and the same conductivity or Seebeck coefficient.", "The values without an axis are for grains of all orientations side by side.", "While one sign of carrier conducts, the coefficient depends on how the relaxation time changes with energy, and not on its length. The second set of values has scattering in proportion to the density of states, which in doped crystals missed measurements by more, nearly always falling short, and sometimes had the wrong sign.", "Doping only moves the Fermi level in the static crystal's bands, which is crude at 10²¹ per cm³. Phonon drag and polarons are left out, and whether the crystal can be so doped or so heated isn't calculated.", "The remaining notes are on the crystal's structure and ground state.", "The gap in r²SCAN is typically 20 to 30% too narrow, by our tests."], "caution": "Some of these results are doubtful; see the notes after them.", "structure": {"cell": {"a": 5.8, "c": 14.106}, "sites": [["Sr", "6a", 0, 0, 0.25], ["Hf", "6b", 0, 0, 0], ["O", "18e", 0.4371, 0, 0.25]], "relaxed_in": "r²SCAN", "starting_structure": "a calculated one from the Open Quantum Materials Database"}, "values": {"net_doping_per_cm3": [1e+18, 1e+19, 1e+20, 1e+21], "seebeck_coefficient_microvolt_per_K": {"300 K": [764, 566, 370, 182], "600 K": [845, 647, 448, 253], "900 K": [884, 686, 488, 291]}, "seebeck_coefficient_with_scattering_by_density_of_states_microvolt_per_K": {"300 K": [614, 417, 233, 119], "600 K": [770, 572, 376, 199], "900 K": [835, 637, 439, 248]}, "seebeck_coefficient_by_axis_microvolt_per_K": {"a": {"300 K": [765, 566, 369, 179], "600 K": [839, 641, 443, 247], "900 K": [877, 679, 481, 283]}, "c": {"300 K": [764, 566, 371, 189], "600 K": [857, 659, 461, 266], "900 K": [899, 701, 502, 305]}}, "conductivity_over_relaxation_time_1e18_per_ohm_m_s": {"300 K": [0.011, 0.11, 1.1, 11], "600 K": [0.01, 0.1, 1.0, 9.8], "900 K": [0.0092, 0.092, 0.91, 9.0]}, "conductivity_over_relaxation_time_by_axis_1e18_per_ohm_m_s": {"a": {"300 K": [0.012, 0.12, 1.1, 11], "600 K": [0.01, 0.1, 1.0, 10], "900 K": [0.0092, 0.092, 0.91, 9.0]}, "c": {"300 K": [0.0097, 0.097, 0.96, 9.2], "600 K": [0.0094, 0.094, 0.94, 9.3], "900 K": [0.0091, 0.091, 0.91, 9.1]}}, "fermi_level_below_the_valence_band_top_eV": {"300 K": [-0.15, -0.09, -0.03, 0.04], "600 K": [-0.37, -0.25, -0.13, 0.0], "900 K": [-0.61, -0.43, -0.25, -0.06]}, "conductivity_mass_in_electron_masses": {"300 K": [2.6, 2.6, 2.6, 2.7], "600 K": [2.8, 2.8, 2.8, 2.9], "900 K": [3.1, 3.1, 3.1, 3.1]}, "seebeck_mass_in_electron_masses": {"300 K": [8.2, 8.2, 8.2, 8.2], "600 K": [7.6, 7.6, 7.6, 7.5], "900 K": [6.9, 6.9, 6.9, 6.8]}, "highest_power_factor_over_relaxation_time_1e10_W_per_m_K2_s": {"300 K": 35, "600 K": 63, "900 K": 76}, "doping_at_that_power_factor_per_cm3": {"300 K": 1e+21, "600 K": 1e+21, "900 K": 1e+21}, "seebeck_coefficient_at_that_power_factor_microvolt_per_K": {"300 K": 182, "600 K": 253, "900 K": 291}, "gap_of_these_bands_eV": 5.69}, "ground_state": {"method": "r²SCAN", "program": "dft", "energy_above_hull_meV_per_atom": 0, "magnetic_order": "none"}, "notes_on_the_results": {"notes": ["The bands are r²SCAN's, corrected by a fit to HSE06's own levels at 40 k-points. Near the edges the fit misses a point that is left out of it by about 5 meV, on average.", "The bands have a gap of 5.69 eV, against a gap of 4.62 eV in r²SCAN with spin–orbit coupling.", "Within 0.3 eV of their top, the valence bands have maxima at Γ (one valley), at the zone-boundary point k = (0, 0.5, 1) (3 valleys, 0.03 eV lower), at Γ (one valley, 0.11 eV lower), at Γ (one valley, shared by 2 bands, 0.20 eV lower) and further off at other points. Here k is in the reciprocal axes of the conventional cell. Valleys with a barrier of under 15 meV between them count as one.", "The highest power factor is sought among the dopings of 10¹⁷ to 10²¹ per cm³ that give the coefficient the carriers' own sign, and leave the Fermi level within 0.5 eV of the gap. At 300, 600 and 900 K it is still rising at one of those limits."]}, "run_times": {"this_property": ["r²SCAN+SOC single point with band energies, 4 runs (10 atoms, 4×4×4 k-mesh): from 9 s (bands at 19 k-points) to 20 s (bands at 124 k-points) on 16 vCPUs (AMD EPYC), summing to 50 s.", "r²SCAN+SOC single point with band energies, 2 runs (10 atoms, 4×4×4 k-mesh): 12 s (bands at 6 k-points) and 13 s (bands at 3 k-points) on 4 vCPUs (AMD EPYC).", "Gaussian-process model of a hybrid's correction to the bands, 3 runs: 1 to 2 s each on 4 vCPUs (Intel Xeon), summing to 4 s.", "HSE06+SOC single point with band energies, 2 runs (10 atoms, 3×3×3 k-mesh, light settings): 83 s (bands at 19 k-points) and 83 s (bands at 15 k-points) on 16 vCPUs (AMD EPYC).", "BoltzTraP2, band interpolation and Boltzmann transport (10 atoms, 12 bands, 179 irreducible k-points): 7 s on 4 vCPUs (Intel Xeon).", "BoltzTraP2, band interpolation and search for valleys (10 atoms, 12 bands, 179 irreducible k-points): 4 s on 4 vCPUs (Intel Xeon).", "Together these used 60 vCPU-minutes."]}}